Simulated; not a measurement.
{"formula": "TlTbSe2", "space_group": "R-3m", "property": "electronic permittivity and Born charges", "method": {"name": "HSE06 perturbation theory, with the ions held, on the structure from r²SCAN+rVV10", "program": "our DFT code", "known_error": "In our tests of HSE06 on 19 crystals without moments, the electronic permittivity was typically 2% from the measured one, and at worst 35% too low, but no tested crystal had 4f in the core."}, "notes": ["The indices and the reflectance, at normal incidence, hold well below the gap and above the vibrations, and the polarisability is by Clausius and Mossotti's relation. A single permittivity is a mean over directions, and the single index and the reflectance follow from the mean electronic permittivity. The principal indices are listed lowest first, and the birefringence is their spread.", "Tensors have x along a and y in the plane of a and b, and a Born tensor is that of the atom at its site's listed position, with a row for each direction of the field.", "The structure's stability wasn't tested in HSE06.", "The values leave out spin–orbit coupling.", "The remaining notes are on the crystal's structure and ground state.", "Tb is calculated as trivalent, with its 4f electrons held in the core, so their moment and levels are left out. Its PAW file is pslibrary's, regenerated with an added f projector that was set by agreement with VASP.", "The gap in r²SCAN+rVV10 is typically 20 to 30% too narrow, by our tests.", "The ground state's values with spin–orbit coupling are our DFT code's without it, plus the changes that VASP finds in r²SCAN, since our DFT code can't add it with our PAW files that hold 4f electrons in the core."], "caution": "Some of these results are doubtful; see the notes after them.", "structure": {"cell": {"a": 4.147, "c": 23.076}, "sites": [["Tl", "3a", 0, 0, 0], ["Tb", "3b", 0, 0, 0.5], ["Se", "6c", 0, 0, 0.2356]], "relaxed_in": "r²SCAN+rVV10", "starting_structure": "a calculated one from the Materials Project"}, "values": {"electronic_permittivity": 7.26, "refractive_index": 2.69, "principal_refractive_indices": [2.653, 2.653, 2.777], "birefringence": 0.124, "reflectance_below_the_gap": 0.21, "electronic_polarisability_Å3_per_formula_unit": 18.5, "electronic_permittivity_tensor": [[7.04, 0, 0], [0, 7.04, 0], [0, 0, 7.71]], "born_charges_e": [{"site": "Tl", "mean": 2.18, "tensor": [[1.69, 0, 0], [0, 1.69, 0], [0, 0, 3.16]]}, {"site": "Tb", "mean": 3.74, "tensor": [[4.21, 0, 0], [0, 4.21, 0], [0, 0, 2.78]]}, {"site": "Se", "mean": -2.96, "tensor": [[-2.95, 0, 0], [0, -2.95, 0], [0, 0, -2.97]]}]}, "ground_state": {"method": "r²SCAN+rVV10", "program": "our DFT code", "energy_above_hull_meV_per_atom": 0, "magnetic_order_without_4f_moments": "none"}, "notes_on_the_results": {"notes": ["The field's first k-mesh was too coarse, so HSE06's response is from a finer one.", "Where the gap without exact exchange is narrow or closed, as it is here, HSE06's electronic permittivity can be far off."]}, "run_times": {"this_property": ["Our DFT code, HSE06 single point (4 atoms, 49 k-points): 17 s on 16 vCPUs (AMD EPYC).", "Our DFT code, HSE06 DFPT permittivity and Born charges with their ground state (4 atoms, 49 k-points): 5.7 min on 16 vCPUs (AMD EPYC).", "Our DFT code, HSE06 DFPT permittivity and Born charges with their ground state (4 atoms, 196 k-points, 256-point k-mesh for the field's response in a reduced basis, 2,376-point k-mesh for the sum of the electric susceptibility, 3×3×3 k-mesh for the exact exchange in that response): 7.5 min on 32 vCPUs (AMD EPYC).", "Our DFT code, r²SCAN DFPT permittivity and Born charges with their ground state, 2 runs (4 atoms): 37 s (49 k-points) and 4.0 min (196 k-points, 256-point k-mesh for the field's response in a reduced basis, 2,376-point k-mesh for the sum of the electric susceptibility) on 4 vCPUs (AMD EPYC).", "Together these used 5.9 vCPU-hours."]}}